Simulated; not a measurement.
{"formula": "Ba3Bi2Te2S4", "space_group": "R-3m", "property": "spin–orbit splittings at the band edges", "method": {"name": "r²SCAN with spin–orbit coupling", "program": "dft", "known_error": "In our tests on 11 semiconductors with no atom heavier than tellurium, r²SCAN's split-off energies were typically 5% under the measured ones (in Carrier and Wei, arXiv:cond-mat/0403409), while its gaps are usually too narrow, and its spin splittings have had only one test against measurement (Sakano et al., arXiv:1205.3005)."}, "notes": ["The bands, and so the gap, were made self-consistent with spin–orbit coupling, with no atom moved.", "The crystal has an inversion, which with time reversal keeps every level twofold, so no band's spins are split.", "The remaining notes are on the crystal's structure and ground state.", "The ground state's two gaps alone don't show whether spin–orbit coupling has inverted the bands.", "Without spin–orbit coupling, the gap in r²SCAN+rVV10 of a compound of Pb, Bi or Po can be far wider than the real one, as it is in PbTe and Bi₂Te₃.", "With spin–orbit coupling a gap in r²SCAN+rVV10 is usually too narrow, unless the bands are inverted, so it needn't be nearer the real one than the gap without."], "caution": "Some of these results are doubtful; see the notes after them.", "structure": {"cell": {"a": 4.408, "c": 63.337}, "sites": [["Ba", "3a", 0, 0, 0], ["Ba", "6c", 0, 0, 0.2737], ["Bi", "6c", 0, 0, 0.4491], ["Te", "6c", 0, 0, 0.1907], ["S", "6c", 0, 0, 0.0885], ["S", "6c", 0, 0, 0.3631]], "relaxed_in": "r²SCAN+rVV10", "starting_structure": "a calculated one, made by putting other elements into a structure from the Materials Project or the Crystallography Open Database and relaxing it with the learned potential PET-OMat"}, "values": {"r²SCAN_gap_without_the_coupling_eV": 0.96, "r²SCAN_gap_with_the_coupling_eV": 0.21, "valence_top_at": "Γ", "conduction_bottom_at": "Γ", "valence_spin_splitting_meV": 0, "valence_spin_splitting_coefficient_α_eV_Å": 0, "conduction_spin_splitting_meV": 0, "conduction_spin_splitting_coefficient_α_eV_Å": 0}, "ground_state": {"method": "r²SCAN+rVV10", "program": "dft", "energy_above_hull_meV_per_atom": 29, "magnetic_order": "none"}, "notes_on_the_results": {"notes": ["In so narrow a gap the coupling may have inverted the bands, which this calculation doesn't check.", "Without the coupling, neither edge is a threefold level that lies clear of the other bands, so no split-off energy is given."]}, "run_times": {"this_property": ["r²SCAN single point, 2 runs (11 atoms): 9 s (25 k-points) and 14 s (169 k-points) on 4 vCPUs (AMD EPYC).", "r²SCAN single point with band energies (11 atoms, 100 k-points, bands at 58 k-points): 11 s on 16 vCPUs (AMD EPYC).", "r²SCAN single point with band energies (11 atoms, 100 k-points, bands at 7 k-points): 16 s on 4 vCPUs (AMD EPYC).", "r²SCAN+SOC single point with band energies (11 atoms, 49 k-points, with a search for the band edges over many further k-points): 15 s on 16 vCPUs (AMD EPYC).", "Together these used 9.5 vCPU-minutes."]}}